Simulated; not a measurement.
{"film": "amorphous In–Ga–Zn oxide (In:Ga:Zn = 1:4:1)", "defect": "an added O₂ molecule", "method": "Plane-wave PAW DFT in our DFT code, at the one k-point (¼, ¼, ¼) and at the film's own fixed lattice. r²SCAN found the structures, with the middle of a smooth cutoff at 330 eV in the searches and then at 540 eV. HSE06, DD-PBE0 and HISS are single points at those structures, at 510 eV. DD-PBE0 has 1/ε∞ = 0.294 of exact exchange, by the film's calculated ε∞, and HISS is a double range-separated hybrid. An even number of electrons was relaxed without spin, and then tested for a lower magnetic state in r²SCAN, but not in the hybrids. \"HSE06, relaxed\" is no single point, but has each structure converged again in HSE06. At each charge DFT relaxed starting structures about the site. Where a first round of those gave a form of the wanted sort, with an even number of electrons, a learned potential proposed more. The lowest form of that sort was taken, which needn't be the lowest in the cell. Where hops were searched, it then settled, step by step, into any lower minimum that it reaches with its charge kept, either over less than 0.2 eV or, if that minimum is no hop away, by a way no higher than its lowest hop. The film wasn't annealed about it. The two added O stay bonded: as a molecule at 0, a superoxide at −1 and a peroxide at −2. Unlike other even forms, the molecule was relaxed with spin, as a triplet, and has to keep at least 1.4 of its spin of 2 on its own atoms. Two separate added O may lie lower, and so may the charge −4, as two oxide ions. The first starts lay within about 3.5 Å of the chosen O, and were followed wherever they relaxed to. No dispersion correction was added, which would lower a molecule's energy in the film. Its turning and rattling are treated as harmonic vibrations, which is crude in a wide void. A formation energy has the Fermi level at the same method's conduction edge, counts O from ½O₂ at rest, and has Kumagai and Oba's correction for a charge's images. A level (q/q′) is the Fermi level at which those charges' lowest forms tie. Unless they say otherwise, levels are counted from the same method's conduction edge in the perfect cell, with its atoms at rest, so a positive one is in the band. The valence edge is that cell's highest filled level, and a level under it means that the holes would rather be in the band. Two charges' forms may lie at different places, and what is calculated from both then includes the energy of that move. A site that has no such form, as one that traps nothing, has no value. Two sites that lead to one form count once. Each quantity is over the sites that have it in all the methods shown, if there are at least four, and a method that lacks over a fifth of its sites isn't shown. Any groups are by the metals about the defect's anion, or for a level or a filling about the O that was taken out.", "film's_making": "The film is modelled by 8 cubic, periodic and stoichiometric cells of 174 atoms, with no surface and no hydrogen of their own. A learned potential cooled each from a melt, at 10 K/ps from 1,900 to 700 K, at no pressure. r²SCAN relaxed the cells to zero pressure, though a cube keeps a shear stress of about 1 GPa, and aged them: it put a vacancy (neutral, and +2) or a proton at each O, or a hydride beside each metal atom, relaxed, undid that and relaxed again, and kept any form that was over 0.04 eV lower with no O–O or metal–metal bond. A wider search can still find lower ones. A sputtered or ALD film isn't made so, and its structure may differ.", "known_errors": {"levels": "At 30 sites of ten such defects in three compositions, r²SCAN's search was repeated with up to twice the starts and other random shakes. Of their 55 forms, 51 kept their energy within 0.05 eV. The other four differed by 0.3 to 0.5 eV (20 to 35% of r²SCAN's mean gap), two each way, so a search can miss a lower form. In cells four times as large, relaxed again in r²SCAN at the lower cutoff and with no new search, 55 formation energies moved by 0.13 eV, and 39 levels by 0.12 (root mean squares; both about 9% of that gap). Those of charged added O, of two holes and of two trapped electrons moved by up to 0.5. At the same structures, 16 r²SCAN levels differed in VASP by 0.04 eV, and 47 formation energies by 0.08 (root mean squares; 3 and 6% of that gap). From each method's conduction edge, 27 two-electron levels of added O, and of N, F or Cl in an O's place, lay on average 0.60 eV higher in r²SCAN than in the RPA with G₀W₀'s edge, and 0.42 higher in HSE06 (20 and 14% of G₀W₀'s gap). DD-PBE0's and HISS's differed from the RPA's by 2 and 4% of it (root mean squares)."}, "lab_check": {"levels": "No energy or level of this defect in an amorphous film was compared with a measurement, so those and their trends with composition are unchecked. We found no sound measured energy of a peroxide of In, Ga or Zn. In crystals, the enthalpies of making Li₂O₂, SrO₂ and BaO₂ from their metals' oxides and O₂ were compared with measured ones, at 298 K and with r²SCAN's harmonic modes. HSE06's were too high by 0.29 eV for each added O (a root mean square; 49% of their size), which misses our bar of 0.2 eV, DD-PBE0's by 49%, HISS's by 41% and r²SCAN's by 27%. HSE06's changes between metals were off by 17% of the measured changes, within our bar of 50%. HSE06's gap of amorphous InGaZnO₄ is 21% under measured ones, and DD-PBE0's and HISS's are 8 to 9% over."}, "density_g/cm³": 5.53, "sites": "8 in 8 cells, each an O that was chosen beside its cell's widest void", "of_which_had_their_hops_searched,_and_so_could_settle_lower": 8, "mean_gap_eV": {"r²SCAN": 1.81, "HSE06": 2.97, "DD-PBE0": 4.12, "HISS": 3.92, "HSE06, relaxed": 3.02}, "sites_with_a_form_from_r²SCAN's_search,_by_charge": {"0": 8, "−1": 8, "−2": 8}, "sites_with_both_even_charges,_by_the_stablest_at_the_conduction_edge": {"r²SCAN": {"−2": 8}, "HSE06": {"−2": 8}, "DD-PBE0": {"−2": 8}, "HISS": {"−2": 8}, "HSE06, relaxed": {"−2": 8}}, "the level (0/−2) from the conduction edge, in eV": {"sites": 8, "mean": {"r²SCAN": -0.56, "HSE06": -0.77, "DD-PBE0": -1.25, "HISS": -1.19, "HSE06, relaxed": -0.8}, "standard_deviation": {"r²SCAN": 0.18, "HSE06": 0.22, "DD-PBE0": 0.23, "HISS": 0.28, "HSE06, relaxed": 0.22}, "least": {"r²SCAN": -0.83, "HSE06": -1.06, "DD-PBE0": -1.54, "HISS": -1.56, "HSE06, relaxed": -1.08}, "most": {"r²SCAN": -0.28, "HSE06": -0.36, "DD-PBE0": -0.8, "HISS": -0.65, "HSE06, relaxed": -0.39}}, "the level (0/−1) from the conduction edge, in eV": {"sites": 8, "mean": {"r²SCAN": -0.58, "HSE06": -0.84, "DD-PBE0": -1.32, "HISS": -1.31, "HSE06, relaxed": -0.86}, "standard_deviation": {"r²SCAN": 0.34, "HSE06": 0.35, "DD-PBE0": 0.35, "HISS": 0.39, "HSE06, relaxed": 0.35}, "least": {"r²SCAN": -1.01, "HSE06": -1.28, "DD-PBE0": -1.8, "HISS": -1.93, "HSE06, relaxed": -1.29}, "most": {"r²SCAN": 0.13, "HSE06": -0.1, "DD-PBE0": -0.6, "HISS": -0.6, "HSE06, relaxed": -0.13}}, "the level (−1/−2) from the conduction edge, in eV": {"sites": 8, "mean": {"r²SCAN": -0.53, "HSE06": -0.71, "DD-PBE0": -1.17, "HISS": -1.08, "HSE06, relaxed": -0.74}, "standard_deviation": {"r²SCAN": 0.25, "HSE06": 0.29, "DD-PBE0": 0.3, "HISS": 0.35, "HSE06, relaxed": 0.28}, "least": {"r²SCAN": -0.94, "HSE06": -1.26, "DD-PBE0": -1.76, "HISS": -1.71, "HSE06, relaxed": -1.28}, "most": {"r²SCAN": -0.12, "HSE06": -0.29, "DD-PBE0": -0.76, "HISS": -0.68, "HSE06, relaxed": -0.32}}, "the correlation energy U, which is the second electron's level less the first's, in eV": {"sites": 8, "mean": {"r²SCAN": 0.05, "HSE06": 0.13, "DD-PBE0": 0.15, "HISS": 0.23, "HSE06, relaxed": 0.12}, "standard_deviation": {"r²SCAN": 0.47, "HSE06": 0.47, "DD-PBE0": 0.47, "HISS": 0.49, "HSE06, relaxed": 0.46}, "least": {"r²SCAN": -0.82, "HSE06": -0.59, "DD-PBE0": -0.63, "HISS": -0.66, "HSE06, relaxed": -0.58}, "most": {"r²SCAN": 0.59, "HSE06": 0.72, "DD-PBE0": 0.71, "HISS": 0.74, "HSE06, relaxed": 0.71}}, "the formation energy at charge 0, in eV": {"sites": 8, "mean": {"r²SCAN": 0.78, "HSE06": 1.23, "DD-PBE0": 1.21, "HISS": 1.17, "HSE06, relaxed": 1.22}, "standard_deviation": {"r²SCAN": 0.34, "HSE06": 0.4, "DD-PBE0": 0.41, "HISS": 0.46, "HSE06, relaxed": 0.4}, "least": {"r²SCAN": 0.24, "HSE06": 0.56, "DD-PBE0": 0.53, "HISS": 0.45, "HSE06, relaxed": 0.56}, "most": {"r²SCAN": 1.19, "HSE06": 1.71, "DD-PBE0": 1.71, "HISS": 1.82, "HSE06, relaxed": 1.69}}, "the formation energy at charge −1, in eV": {"sites": 8, "mean": {"r²SCAN": 0.2, "HSE06": 0.39, "DD-PBE0": -0.11, "HISS": -0.14, "HSE06, relaxed": 0.36}, "standard_deviation": {"r²SCAN": 0.31, "HSE06": 0.35, "DD-PBE0": 0.36, "HISS": 0.41, "HSE06, relaxed": 0.35}, "least": {"r²SCAN": -0.3, "HSE06": -0.12, "DD-PBE0": -0.6, "HISS": -0.68, "HSE06, relaxed": -0.17}, "most": {"r²SCAN": 0.59, "HSE06": 0.95, "DD-PBE0": 0.5, "HISS": 0.61, "HSE06, relaxed": 0.91}}, "the formation energy at charge −2, in eV": {"sites": 8, "mean": {"r²SCAN": -0.33, "HSE06": -0.31, "DD-PBE0": -1.28, "HISS": -1.22, "HSE06, relaxed": -0.38}, "standard_deviation": {"r²SCAN": 0.23, "HSE06": 0.21, "DD-PBE0": 0.21, "HISS": 0.25, "HSE06, relaxed": 0.21}, "least": {"r²SCAN": -0.73, "HSE06": -0.7, "DD-PBE0": -1.69, "HISS": -1.66, "HSE06, relaxed": -0.77}, "most": {"r²SCAN": -0.02, "HSE06": -0.05, "DD-PBE0": -1.05, "HISS": -0.85, "HSE06, relaxed": -0.11}}}